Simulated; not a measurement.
{"formula": "AcGa", "space_group": "Cmcm", "property": "relaxed structure and formation energy", "method": {"name": "r²SCAN", "program": "dft", "known_error": "On alloys and other crystals with few anions or none in our tests, it missed measured formation enthalpies by 0.05 eV per atom and volumes by 1.5% on average."}, "notes": ["A learned potential took the relaxation's first steps, and DFT finished it. No distortion of lower symmetry was looked for, except any that an order of spins or orbitals brings, so the crystal may be unstable against one.", "The values with spin–orbit coupling rest on a further run, with no atom moved. All the others leave it out.", "The hull is built from a list of measured and predicted phases of these elements, in the same method. Most of those were relaxed by a learned potential and then loosely by DFT, which in a few left the potential's cell as it was.", "The states at the Fermi level are averaged over about 0.1 eV.", "The formation energy is relative to fcc Ac and α-Ga.", "Our list of phases has no other structure of this formula, so none was compared.", "Actinium has no stable isotope, so this crystal is radioactive."], "values": {"formation_energy_eV_per_atom": -0.618, "energy_above_hull_meV_per_atom": 0, "cohesive_energy_eV_per_atom": 3.8, "band_gap_eV": 0.0, "states_at_fermi_level_per_eV_per_atom": 0.53, "unenhanced_sommerfeld_coefficient_mJ_per_K2_per_mol_of_atoms": 1.24, "density_g_per_cm3": 7.94, "volume_Å3_per_atom": 31.02, "magnetic_order": "none", "formation_energy_with_spin_orbit_eV_per_atom": -0.622, "band_gap_with_spin_orbit_eV": 0.0, "states_at_fermi_level_with_spin_orbit_per_eV_per_atom": 0.55, "dimensions_of_bonding": 3, "is_polar": false, "nearest_neighbours_Å": {"Ga–Ga": 2.67, "Ac–Ga": 3.35}, "neighbours": {"Ac": "7 Ga (4 at 3.35, 2 at 3.41 and 1 at 3.53 Å) and 6 Ac (2 at 3.97 and 4 at 4.17 Å)", "Ga": "2 Ga at 2.67 Å (109° apart) and 7 Ac (4 at 3.35, 2 at 3.41 and 1 at 3.53 Å)"}, "lowest_mixture_of_other_formulas": [{"formula": "Ac5Ga6", "space_group": "Cmmm", "share_of_atoms": 0.733, "formation_energy_eV_per_atom": -0.655, "structure_is_by_analogy": true}, {"formula": "Ac5Ga3", "space_group": "P4/ncc", "share_of_atoms": 0.267, "formation_energy_eV_per_atom": -0.474, "structure_is_by_analogy": true}], "energy_above_that_mixture_meV_per_atom": -12}, "structure": {"cell": {"a": 4.781, "b": 11.926, "c": 4.352}, "sites": [["Ac", "4c", 0, 0.1394, 0.25], ["Ga", "4c", 0, 0.435, 0.25]], "relaxed_in": "r²SCAN", "before_relaxation": {"source": "a guess, made by putting other elements into another crystal's structure, and relaxing or resizing it with learned potentials", "space_group": "Cmcm", "cell": {"a": 4.604, "b": 12.016, "c": 4.458}, "sites": [["Ac", "4c", 0, 0.1446, 0.25], ["Ga", "4c", 0, 0.4344, 0.25]]}}, "notes_on_the_results": {"notes": ["The relaxed crystal is itself among the listed phases, one built by analogy with a form of LaGa.", "No lower state came from starting with parallel or opposed spins. The first, coarse run had moments, which died in the relaxation."]}, "run_times": {"relaxation_and_ground_state": ["The learned potential PET-MAD, first guess at the structure, which DFT may not use (4 atoms): 14 s on 4 vCPUs (AMD EPYC).", "r²SCAN single point, 9 runs: from 10 s (4 atoms, 256 k-points, light settings) to 1.8 min (8 atoms, 128 k-points, spin-polarised, light settings) on 4 vCPUs (Intel Xeon), summing to 8.7 min.", "r²SCAN single point (8 atoms, 128 k-points, spin-polarised, light settings): 48 s on 16 vCPUs (Intel Xeon).", "r²SCAN relaxation, 3 runs (4 atoms): from 97 s to 2.0 min (both of those: 288 k-points, spin-polarised, 10 steps) on 16 vCPUs (Intel Xeon), summing to 5.3 min.", "r²SCAN single point with band energies (4 atoms, 420 k-points, bands at 268 k-points): 35 s on 4 vCPUs (Intel Xeon).", "r²SCAN single point with density of states (4 atoms, 1,296 k-points): 64 s on 4 vCPUs (Intel Xeon).", "r²SCAN+SOC single point with density of states (4 atoms, 1,296 k-points): 3.2 min on 16 vCPUs (Intel Xeon).", "Together these used 3.2 vCPU-hours."]}}